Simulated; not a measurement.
{"property": "XPS core-level shifts at a defect", "host": "β-Si₃N₄", "formula": "Si3N4", "space_group": "P6_3/m", "defect": "Mg on a site of Si next to a vacancy of N", "symbol": "Mg_Si–v_N(+1)", "charge": 1, "series": ["Core-level shifts of Mg in β-Si₃N₄", "Core-level shifts of the host's atoms around a guest on a site of Si next to a vacancy of N in β-Si₃N₄"], "method": "Every value is calculated by DFT, and not measured, in the plane-wave PAW program VASP 6.6.1. The cell has 168 sites, on a lattice from r²SCAN in our DFT code, with one mean-value k-point, a cutoff of 410 eV and the PAW files Mg_GW, N and Si_GW. The start is the lowest state of this charge in an earlier search of many sites, shapes and spins, in r²SCAN and HSE06. Its relaxation is in the meta-GGA r²SCAN, as a closed shell. That state's bonds, charges and core levels are used to choose at most three atoms, within 5.5 Å of the defect. On that structure, r²SCAN, the screened hybrid HSE06 and the GGA PBEsol give each one's binding energy as the difference of two total energies (ΔSCF), without and with a whole core hole. Its electron leaves the cell, the valence electrons relax, and the atoms and the other core electrons are held. The hole has no spin, and there is no spin–orbit coupling. Such an energy holds a constant of the PAW file, so only its shift is given, from a reference in the same supercell. Our own code aligns each cell with the perfect one by its far atoms' core levels, and takes out the potential of a charged defect's images, as Kumagai and Oba's point charges (Phys. Rev. B 89, 195205) in the crystal's calculated static permittivity. Bader charges are from critic2, with the smooth valence density summed in the whole density's basins, so they can differ from all-electron ones. The warm-ups start from neutral atoms' density, which in a charged cell draws a harmless warning from VASP's mixer (BRMIX).", "definitions": "A positive shift is to a higher binding energy. It's that between two peaks of one sample, with one Fermi level, in the limit of few defects. A defect that moves the Fermi level also moves all the peaks together, which isn't counted. A charged defect's own potential is counted, with no screening by free carriers or by a nearby defect of the other sign. The initial-state part is from the Kohn–Sham core level in the ground state, and the screening part is the rest, which is negative where the electrons screen the hole better than at the reference. The final state is the one that an SCF with a closed shell reached, and there are no satellites, widths or intensities. Few atoms lie beside a dilute defect, so a shift doesn't show that its peak could be seen. A small v is a vacancy.", "lab_check": "This method missed its lab check, whose mark was a mean miss of 25%. On 36 shifts of a host's atom with one or two known bonds changed, r²SCAN's mean miss was 0.63 eV, or 56% of the measured shifts' mean size (59% in HSE06 and 52% in PBEsol). Of the 34 that were measured at 0.3 eV or more, it gave 33 the right sign and 1 almost no shift, but it gave the smaller shift of Si–H in silicon the wrong sign. All are lines of O, C, Si, Ge or As, so no metal's line was checked, and none was measured at a lone defect in a bulk crystal. They are of the same bond at a surface, at an interface or in a film, where its strain, screening and charge differ. Our shift was too large in 13 of the 14 where our defect was charged (mostly O–H), and too small in 15 of the 22 where it was neutral. On 6 shifts between two forms of a guest, mostly in heavily doped or implanted samples, r²SCAN's mean miss was 2.55 eV (89%), with every sign right. Most of that miss is from two shifts in SiO₂ between forms of opposite charge, which it made about 2.5 times too large.", "known_error": "In our tests in r²SCAN, a cell about twice as large moved 35 shifts at 16 charged defects by a mean 0.02 eV (1.5% of their mean size) and at most 0.08, and 12 shifts at 6 neutral ones by a mean 0.04 eV (6%) and at most 0.15, at a deep defect in silicon. A cutoff of 600 eV with harder PAW files for the light elements moved 20 shifts by a mean 0.01 eV (0.7%). Like atoms' core levels in the perfect cells differ by up to 0.04 eV, and mostly by under 0.01, so a shift of under 0.1 eV means little. Searching 61 defects again, with three times the random moves, found a lower state at 7 of their 183 stable charges (4%).", "notes": ["In our test on one pair of gas molecules, the frozen core of this PAW file for Mg made the Mg 2p shift 13% larger than all-electron ΔSCF's in PySCF.", "In our tests on a few gas molecules, the frozen core of this PAW file for Si made Si 2p shifts about 10% larger than all-electron ΔSCF's in PySCF with bonds to F or Cl, and about 20% with bonds to O."], "lines": [{"line": "Mg 2p", "atom": "Mg1", "which": "the defect's own Mg", "neighbours_in_r²SCAN": "3 N at 1.90 to 1.91 Å", "Bader_charge_in_r²SCAN_e": 1.61, "against": "the line of Mg_Si(-2) in the same crystal", "shift_eV": {"r²SCAN": 2.74, "HSE06": 2.8, "PBEsol": 2.66}, "agreement_between_methods": "The three methods agree on the sign. They span 0.14 eV, or 5% of their mean size.", "parts_in_r²SCAN_eV": {"initial_state": 2.64, "screening": 0.1}, "alignment_and_images_included_in_r²SCAN_eV": 1.23, "reference_sites_in_r²SCAN": [{"neighbours": "4 N at 1.94 to 1.95 Å", "Bader_charge_e": 1.61}]}, {"line": "N 1s", "atom": "N2", "which": "the N whose bonds the defect changes most, or one of several such, which is on or near a site of its own, 1.9 Å from the nearest part of the defect", "neighbours_in_r²SCAN": "2 Si at 1.65 to 1.66 Å and 1 Mg at 1.90 Å", "Bader_charge_in_r²SCAN_e": -2.29, "against": "the line of N on the same kind of site in the perfect crystal", "shift_eV": {"r²SCAN": -1.25, "HSE06": -1.26, "PBEsol": -1.17}, "shift_from_the_mean_line_of_all_its_sites_eV": {"r²SCAN": -1.15, "HSE06": -1.16, "PBEsol": -1.07}, "agreement_between_methods": "The three methods agree on the sign. They span 0.09 eV, or 7% of their mean size.", "parts_in_r²SCAN_eV": {"initial_state": -1.24, "screening": -0.01}, "alignment_and_images_included_in_r²SCAN_eV": 0.34, "reference_sites_in_r²SCAN": [{"is_this_atom's": true, "share": 0.75, "neighbours": "3 Si at 1.73 to 1.74 Å", "Bader_charge_e": -2.31, "shift_from_the_mean_eV": 0.1}, {"share": 0.25, "neighbours": "3 Si at 1.73 Å", "Bader_charge_e": -2.31, "shift_from_the_mean_eV": -0.3}]}, {"line": "Si 2p", "atom": "Si6", "which": "the Si whose bonds the defect changes most, or one of several such, which is on or near a site of its own, 2.5 Å from the nearest part of the defect", "neighbours_in_r²SCAN": "3 N at 1.66 Å", "Bader_charge_in_r²SCAN_e": 2.94, "against": "the line of Si in the perfect crystal", "shift_eV": {"r²SCAN": 1.36, "HSE06": 1.52, "PBEsol": 1.3}, "agreement_between_methods": "The three methods agree on the sign. They span 0.22 eV, or 16% of their mean size.", "parts_in_r²SCAN_eV": {"initial_state": 1.53, "screening": -0.17}, "alignment_and_images_included_in_r²SCAN_eV": 0.33, "reference_sites_in_r²SCAN": [{"neighbours": "4 N at 1.73 to 1.74 Å", "Bader_charge_e": 3.08}]}], "structure_in_r²SCAN": {"shape": "One Mg lies on a 4-fold site of Si, with 3 N at 1.90 to 1.91 Å. A 3-fold site of N is empty, 1.80 Å from the Mg. The empty site of N is of kind 2 of 2, which has 3 Si at 1.73 Å in the perfect crystal.", "largest_force_eV_per_Å": 0.03, "triplet_above_the_closed_shell_at_this_structure_and_k_point_eV": 3.04, "nearest_and_most_shifted_atoms": {"columns": "atom, x, y and z (Å from the defect's middle), Bader charge (e), and initial-state shift (eV; Mg 2p, N 1s and Si 2p) from its own site in the perfect crystal, or for one of the defect's own atoms from its reference", "rows": ["Mg1 -0.697 0.573 0.000 +1.61 +2.64", "N2 -0.608 1.545 1.635 -2.29 -1.24", "N3 -0.606 1.544 -1.636 -2.29 -1.24", "N4 -2.121 -0.703 -0.001 -2.28 -1.00", "Si5 0.420 -3.012 -0.001 +2.95 +1.51", "Si6 2.953 0.424 0.000 +2.94 +1.53", "N7 0.696 -0.577 2.778 -2.31 +0.77", "N8 0.698 -0.577 -2.782 -2.31 +0.77", "N9 2.083 -3.044 0.001 -2.29 +1.60", "N10 2.141 1.868 0.000 -2.30 +1.58", "N11 3.198 -0.317 1.469 -2.31 +1.31", "N12 3.198 -0.317 -1.470 -2.30 +1.31", "Si13 -0.702 0.504 2.914 +3.09 -0.20", "Si14 -0.700 0.504 -2.917 +3.09 -0.20", "N15 -0.323 -2.902 1.480 -2.30 +1.23", "N16 -0.322 -2.901 -1.482 -2.30 +1.24"]}, "references": {"Mg_Si(-2)": "One Mg lies on a 4-fold site of Si, with 4 N at 1.94 to 1.95 Å."}, "primitive_cell_Å": ["0.0000 0.0000 -2.9061", "3.8027 -6.5865 0.0000", "-7.6055 0.0000 0.0000"], "supercell_matrix": [[0, 2, 1], [0, 1, -1], [-4, -1, 0]], "nearest_image_Å": 13.2}, "run_times": ["r²SCAN relaxation in VASP, with core levels and a triplet's single point, 2 runs (167 to 168 atoms): 904 to 1,096 s each on 16 vCPUs (Intel Xeon).", "r²SCAN relaxation of the perfect cell in VASP, with core levels and Bader charges (168 atoms): 447 s on 16 vCPUs (AMD EPYC).", "r²SCAN single point in VASP, and its Bader charges in critic2, 3 runs (167 to 168 atoms): 188 to 265 s each on 16 vCPUs (AMD EPYC, Intel Xeon).", "r²SCAN single points without a core hole and with each, in VASP, from a semilocal warm-up, 4 runs (167 to 168 atoms): 382 to 1,512 s each on 16 vCPUs (AMD EPYC, Intel Xeon).", "HSE06 single point without a core hole, in VASP, from a semilocal warm-up, 3 runs (167 to 168 atoms): 684 to 1,076 s each on 16 vCPUs (AMD EPYC, Intel Xeon).", "HSE06 single point with a core hole, in VASP, from a semilocal warm-up, 7 runs (167 to 168 atoms): 689 to 1,141 s each on 16 vCPUs (AMD EPYC, Intel Xeon).", "PBEsol single points without a core hole and with each, in VASP, from a semilocal warm-up, 4 runs (167 to 168 atoms): 148 to 535 s each on 16 vCPUs (AMD EPYC, Intel Xeon).", "PBEsol single point without a core hole, in VASP, from a semilocal warm-up (168 atoms): 168 s on 16 vCPUs (AMD EPYC)."]}